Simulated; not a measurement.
{"formula": "Sr4Bi2O9", "space_group": "P2_1/c", "property": "point defect", "of": {"defect": "Bi vacancy", "site": ["Bi", "2b", 0.5, 0, 0]}, "method": {"name": "HSE06 supercell at one k-point, with the atoms held where r²SCAN left them after a search in PBEsol, and corrected for its size", "program": "VASP 6.6.1, with our DFT code for the band gap and the permittivities, and pydefect 0.10.1 for the correction"}, "notes": ["The remaining notes are on the crystal's structure and ground state.", "The gap in r²SCAN is typically 20 to 30% too narrow, by our tests."], "caution": "Some of these results are doubtful; see the notes after them.", "structure": {"cell": {"a": 8.45, "b": 6.124, "c": 19.716, "beta": 114.96}, "sites": [["Sr", "4e", 0.0718, 0.0525, 0.8293], ["Sr", "4e", 0.1592, 0.001, 0.6673], ["Sr", "4e", 0.2499, 0.5528, 0.0097], ["Sr", "4e", 0.4177, 0.0477, 0.1667], ["Bi", "2a", 0, 0, 0], ["Bi", "2b", 0.5, 0, 0], ["Bi", "4e", 0.3303, 0.5069, 0.8376], ["O", "4e", 0.0912, 0.2107, 0.5548], ["O", "4e", 0.143, 0.6637, 0.5986], ["O", "4e", 0.1518, 0.0513, 0.3792], ["O", "4e", 0.194, 0.1896, 0.2462], ["O", "4e", 0.2166, 0.7133, 0.2788], ["O", "4e", 0.2256, 0.5388, 0.4666], ["O", "4e", 0.4623, 0.0336, 0.6907], ["O", "4e", 0.4697, 0.2046, 0.9065], ["O", "4e", 0.4967, 0.7176, 0.9353]], "relaxed_in": "r²SCAN", "starting_structure": "a guess, made by putting other elements into another crystal's structure, and relaxing or resizing it with learned potentials"}, "values": {"stable_charges": null, "transition_levels": null}, "ground_state": {"method": "r²SCAN", "program": "our DFT code", "energy_above_hull_meV_per_atom": 0, "magnetic_order": "none"}, "notes_on_the_results": {"notes": ["Charges from +3 to −5 were calculated, in a supercell of 120 atoms whose images lie 10.4 Å apart. There, at one mean-value k-point, away from Γ, VASP relaxed 73 defect structures with PBEsol, and then, with r²SCAN, the best at each charge that the defect held. A relaxation stops, often at its first step in the second functional, once it is predicted to gain under 4 meV more in the first or 8 meV in the second, and that gain is counted. One that runs out of steps may have up to 50 meV left. The size correction (after Kumagai and Oba) uses a static permittivity of 16 to 25 by axis. Of three sites it is on the one that is lowest at a charge of −5, by 2.95 and 3.09 eV in PBEsol. Its other charges were started only there, and on another site its levels may differ.", "VASP then ran HSE06 on nine of the defect's structures and on the perfect cell, with the atoms held. Those are the states that were stable in r²SCAN or might become so, and the hybrid hasn't tested any other charge. The valence-band top is the perfect cell's highest level, moved by r²SCAN's step from its k-point to the true top, and the gap of 2.4 eV is HSE06's by our DFT code. These values leave out spin–orbit coupling, which widens the ground state's gap by 0.03 eV.", "Its levels in HSE06 aren't settled, since not every run finished soundly.", "Counting from the valence-band top, the study from r²SCAN's energies, in the same gap, has (+3/+2) at 1.15 eV; (+2/0) at 1.23 eV; (0/−1) at 1.43 eV; (−1/−3) at 1.78 eV; (−3/−5) at 2.11 eV.", "These further numbers aren't settled. By HSE06's own states, at +3, +2, +1, 0, −1, −2, −3 and −5, (+3/+2) lies 0.96 eV above the valence-band top, (+2/0) lies 1.10 eV below the conduction-band bottom, (0/−1) lies 0.79 eV below the conduction-band bottom, (−1/−2) lies 0.52 eV below the conduction-band bottom, (−2/−3) lies 0.48 eV below the conduction-band bottom and (−3/−5) lies 0.33 eV below the conduction-band bottom."], "on_the_method": {"known_error": "This sort of defect wasn't checked systematically, but donors' levels deeper than 0.1 eV were 0.3 eV from measured ones on average, and anion vacancies' 0.5 eV."}}, "run_times": {"this_property": ["Our DFT code, r²SCAN single point (60 atoms, 12 k-points): 12 s on 16 vCPUs (Intel Xeon).", "Our DFT code, HSE06 single point with band energies (60 atoms, 8 k-points, bands at 3 k-points): 4.8 min on 32 vCPUs (Intel Xeon).", "Our DFT code, r²SCAN single point with band energies (60 atoms, 30 k-points, bands at 4 k-points): 33 s on 16 vCPUs (Intel Xeon).", "Our DFT code, r²SCAN DFPT Γ-point phonons, permittivity and Born charges with their ground state (60 atoms, 24 k-points, further k-points of its own for the field's response): 22 min on 16 vCPUs (Intel Xeon).", "pydefect, finite-size charge corrections, 99 runs: 2 to 5 s each on 4 vCPUs, summing to 4.4 min.", "Its runs, timed or not, include those on the perfect crystal, and the semilocal search for the defect's structures."]}}